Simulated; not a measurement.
{"formula": "Co3PtTe8", "space_group": "C2/m", "property": "magnetic ground state among collinear orders", "method": {"name": "r²SCAN+rVV10", "program": "dft", "known_error": "On metals of V to Ni other than oxides and halides in our tests, it told rightly whether a magnet has a net moment or is an antiferromagnet in 82 of 96, made strong magnets' net moments 14% too large on average, and gave moments to 13 of 22 that have no magnetic order. Its competing phases and elements may have used any of our builds. Put on one zero, their energies agreed within 0.13 meV per atom in nine of ten, but about one magnetic run in fifty ended in another state."}, "notes": ["The values leave out spin–orbit coupling."], "structure": {"cell": {"a": 10.89, "b": 7.677, "c": 8.583, "beta": 129.21}, "sites": [["Co", "2a", 0, 0, 0], ["Co", "4f", 0.25, 0.25, 0.5], ["Pt", "2b", 0, 0.5, 0], ["Te", "4i", 0.048, 0, 0.3342], ["Te", "4i", 0.4462, 0, 0.651], ["Te", "8j", 0.2085, 0.2391, 0.1733]], "relaxed_in": "r²SCAN+rVV10", "starting_structure": "a calculated one from the Alexandria database"}, "values": {"magnetic_order": "none", "kind_of_order_is_decided_in_this_method": true, "net_moment_μB_per_formula_unit": 0.0}, "ground_state": {"method": "r²SCAN+rVV10", "program": "dft", "energy_above_hull_meV_per_atom": 19}, "notes_on_the_results": {"notes": ["No lower state came from starting with parallel or opposed spins."]}}